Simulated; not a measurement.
{"material": "amorphous In₈₈Si₆Zn₆ oxide", "nominal_atomic_percent": {"In": 35.2, "O": 60.0, "Si": 2.4, "Zn": 2.4}, "how_its_cells_were_made": "The learned potential PET-MAD-S 1.6 cooled 6 melts of about 101 atoms (starting temperature 3000 to 3500 K) at 65 to 210 K/ps, with its pressure corrected to DFT's, to 45% of their starting temperature, and then to 300 K in a few ps. VASP, in r²SCAN+rVV10 without spin, then relaxed each glass's atoms and volume at 0 K. Springs kept the hot anions from pairing. So fast a quench leaves more disorder than a real glass has, and the composition may really crystallise or unmix.", "cell": "Number 3 of 6. One cell's values scatter about the glass's.", "atoms_in_the_cell": {"In": 36, "O": 61, "Si": 2, "Zn": 3}, "structure": {"method": "A learned potential's quench, last relaxed in r²SCAN+rVV10 by our DFT code.", "cubic_cell_side_angstrom": 10.978, "positions_angstrom": {"In": [[10.72, 5.3, 3.0], [3.65, 5.67, 2.96], [5.4, 10.35, 6.99], [8.19, 2.78, 3.79], [9.06, 6.37, 0.38], [3.36, 3.06, 0.52], [1.54, 8.51, 5.25], [5.39, 6.47, 0.21], [10.92, 3.92, 10.19], [6.08, 4.49, 5.69], [10.9, 9.37, 10.39], [10.8, 0.37, 4.62], [4.72, 8.78, 3.02], [10.12, 3.42, 6.53], [7.48, 9.49, 4.48], [10.94, 1.5, 1.19], [7.82, 3.57, 0.97], [7.62, 4.17, 8.57], [2.87, 8.29, 8.42], [2.54, 0.18, 2.48], [6.71, 7.45, 8.45], [9.38, 9.51, 7.3], [7.35, 1.59, 6.63], [2.19, 6.61, 0.42], [8.14, 1.03, 9.69], [5.34, 10.01, 10.96], [8.22, 10.87, 1.94], [7.42, 6.54, 3.11], [4.32, 5.09, 8.45], [9.3, 6.31, 5.71], [10.75, 8.76, 2.48], [10.54, 6.72, 8.7], [4.6, 7.41, 5.75], [1.65, 5.37, 5.78], [5.28, 1.57, 3.26], [2.51, 2.5, 7.78]], "O": [[7.89, 7.5, 4.92], [4.98, 8.51, 7.74], [1.62, 5.6, 2.19], [8.73, 4.89, 3.84], [5.57, 5.88, 4.12], [9.42, 7.91, 10.11], [3.46, 2.17, 2.42], [6.24, 8.25, 10.34], [9.37, 10.04, 3.59], [0.84, 1.46, 3.11], [6.95, 0.38, 3.53], [6.51, 3.12, 2.48], [8.19, 4.6, 6.48], [1.68, 1.39, 5.8], [9.74, 10.66, 8.97], [4.46, 10.45, 1.87], [10.12, 10.42, 1.06], [2.79, 9.87, 6.36], [5.9, 3.38, 7.58], [0.85, 5.76, 10.03], [8.66, 7.57, 7.56], [10.8, 5.52, 6.99], [1.73, 0.1, 0.47], [7.13, 0.04, 0.22], [7.19, 5.72, 1.15], [5.57, 6.08, 6.95], [10.88, 9.77, 5.99], [0.77, 8.51, 8.63], [3.75, 3.3, 9.42], [4.12, 1.06, 10.6], [9.32, 1.8, 5.31], [1.92, 0.78, 8.94], [0.24, 6.89, 4.65], [9.93, 1.98, 10.39], [7.63, 10.42, 6.43], [0.32, 3.97, 4.75], [6.36, 0.62, 8.43], [4.07, 1.07, 6.86], [9.79, 4.48, 1.11], [8.72, 2.32, 7.96], [3.45, 9.74, 9.84], [6.39, 2.52, 5.03], [4.12, 4.9, 0.99], [6.77, 8.55, 2.59], [2.89, 4.39, 7.13], [5.43, 9.26, 5.1], [0.99, 8.27, 0.84], [6.24, 5.62, 9.42], [2.57, 7.16, 6.63], [4.05, 7.42, 1.52], [9.0, 1.92, 2.04], [0.45, 2.95, 8.13], [1.32, 2.91, 0.4], [3.57, 6.7, 9.68], [1.27, 9.79, 3.56], [9.54, 7.08, 2.31], [3.3, 7.63, 4.1], [9.21, 5.11, 9.5], [3.7, 0.4, 4.34], [3.06, 4.38, 4.45], [7.02, 2.83, 10.2]], "Si": [[2.99, 0.41, 5.8], [2.77, 0.21, 10.2]], "Zn": [[1.92, 2.91, 3.95], [5.33, 2.15, 9.19], [10.94, 1.21, 8.82]]}}, "density": {"method": "The volume that VASP's r²SCAN+rVV10 gave after the learned potential's quench.", "known_error": "It was 4% from the measured density (root mean square) in 45 oxide glasses and dense films.", "g_per_cm3": 6.73}, "thermal_conductivity": {"method": "Calculated by the harmonic theory of Allen and Feldman, in r²SCAN+rVV10 without spin, by our plane-wave PAW DFT code. That relaxed the cell's atoms again at its volume, to 0.003 eV/Å, and found its force constants by perturbation theory, at 500 eV and Γ. They were interpolated to 4×4×4 wavevectors, with the long-ranged forces of the Born charges. A mode's diffusivity sums its couplings to the others by the heat flux, and we gave that sum's delta function a Gaussian's standard deviation of 0.99 meV, which is four spacings of the lower half of the modes. The modes have Bose–Einstein statistics, and the structure is frozen at every temperature. Anharmonicity, the long free paths of sound waves, any electrons' heat and a film's interfaces are left out.", "known_error": "It usually reads low, and it failed its check on films. For about 55 bulk oxide glasses at room temperature, it gave a median 0.8 of the measured value, and 0.65 to 1.1 for eight in ten. About a quarter of those were measured as diffusivities, which we multiplied by our own heat capacities. For 19 oxide and nitride films the median was 0.8 too, but that range was 0.5 to 1.6, and it predicted the changes between one laboratory's films no better than assuming none. In–Zn and In–Ga–Zn oxides read 0.45 to 0.75, and no oxide of Hf or Zr could be checked. Other temperatures are nearly unchecked, and the cold values can be much lower still, as Si₃N₄'s was at 100 K.", "at_300_k_w_per_m_k": 0.815, "along_x_y_and_z_at_300_k_w_per_m_k": [0.772, 0.823, 0.85], "by_temperature_w_per_m_k": {"100 K": 0.46, "150 K": 0.604, "200 K": 0.703, "250 K": 0.77, "300 K": 0.815, "400 K": 0.869, "500 K": 0.898, "600 K": 0.914}}, "dielectric_response": {"method": "Perturbation theory in r²SCAN+rVV10 by our DFT code, on a shifted 2×2×2 mesh, with the ions' part from the harmonic modes at Γ. One soft mode can dominate that part in a cell.", "known_error": "These weren't themselves checked against measurements. In 356 oxide cells both constants were a median 2% above those of a method in VASP, whose static constant erred by about 25% against measured oxides. That one was 1.6 to 1.8 times too high for five of nine films with much La or Zr, and only 0.4 to 0.6 of the four highest measured constants, those of Nb₂O₅, SrTa₂O₆, LaLuO₃ and a bismuth borate.", "electronic_dielectric_constant": 4.47, "static_dielectric_constant": 18.1, "mean_born_charges_e": {"In": 3.27, "O": -2.14, "Si": 3.2, "Zn": 2.21}}, "notes_on_the_results": {"remarks": ["1 of the 6 melts showed Bragg peaks at first, and ended amorphous only when cooled again, faster."]}, "run_times": ["r²SCAN+rVV10 relaxation, perturbation theory with a field and Allen–Feldman sums in our DFT code (102 atoms): 754 s on 16 vCPUs (AMD EPYC)."]}